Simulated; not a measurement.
{"formula": "Nb5Ge", "space_group": "Cmmm", "property": "plasma frequency and Fermi velocity", "method": {"name": "r²SCAN", "program": "The DFT code and BoltzTraP2 26.3.1", "known_error": "In our tests on 28 metals, its plasma frequencies missed the measured ones by 13% in the median and were mostly too high, most of all in the magnets Fe and FeSn, at 1.7 and 2.6 times the measured."}, "notes": ["BoltzTraP2 interpolated the bands from 2194 irreducible k-points. The sums over the Fermi surface are at 300 K, without spin–orbit coupling. The plasma frequency is Drude's, unscreened. All electrons are taken to have one mean free path λ, which isn't calculated. Correlations that make electrons heavier are left out."], "values": {"plasma_frequency_eV": 3.69, "rms_fermi_velocity_1e5_m_per_s": 3.62, "resistivity_times_mean_free_path_1e-16_ohm_m2": 14.0, "lowest_plasma_frequency_eV": 3.18, "highest_plasma_frequency_eV": 4.38, "resistivity_times_mean_free_path_along_best_axis_1e-16_ohm_m2": 10.6, "resistivity_times_mean_free_path_along_worst_axis_1e-16_ohm_m2": 18.0}, "structure": {"cell": {"a": 4.425, "b": 13.628, "c": 3.477}, "sites": [["Nb", "2a", 0, 0, 0], ["Nb", "4i", 0, 0.3335, 0], ["Nb", "4j", 0, 0.1599, 0.5], ["Ge", "2c", 0.5, 0, 0.5]], "relaxed_in": "r²SCAN", "starting_structure": "a calculated one from the Alexandria database"}, "ground_state": {"method": "r²SCAN", "program": "dft", "energy_above_hull_meV_per_atom": 67, "magnetic_order": "none"}, "notes_on_the_results": {"notes": ["The plasma frequency is 4.38 eV along c, 3.42 along b and 3.18 along a, with a root mean square of 3.69.", "The resistivity times λ is 10.6 × 10⁻¹⁶ Ω m² along c, 15.7 along b and 18.0 along a, with a harmonic mean of 14.0."]}, "run_times": {"this_property": ["r²SCAN single point with band energies (6 atoms, 384 k-points, bands at 132 k-points): 12 s on 4 vCPUs (AMD EPYC).", "r²SCAN single point with band energies, 6 runs (6 atoms, 384 k-points): from 7 s (bands at 336 k-points) to 22 s (bands at 2,194 k-points) on 16 vCPUs (AMD EPYC), summing to 65 s.", "BoltzTraP2, band interpolation and Boltzmann transport, 4 runs (6 atoms, 6 bands): from 3 s (132 irreducible k-points) to 24 s (2,194 irreducible k-points) on 4 vCPUs (Intel Xeon), summing to 36 s.", "Together these used 21 vCPU-minutes."]}}